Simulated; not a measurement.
{"formula": "Tl2Ba2CuO6", "space_group": "I4/mmm", "property": "a calculation that gave no result", "of": {"calculation": "magnetocrystalline anisotropy", "settings": {"functional": "r2SCAN", "self-consistent": false}}, "method": {"name": "magnetocrystalline anisotropy, for the crystal as relaxed in r²SCAN+U (U = 3 eV on Cu)", "program": "dft"}, "notes": ["The remaining notes are on the crystal's structure and ground state.", "A measured crystal that otherwise matches it is reported with a distortion to a lower symmetry, which the calculated one lacks.", "In our tests on ten oxides and oxychlorides of divalent Cu, the gap in r²SCAN with a U missed measured ones by 0.4 eV on average, and was from 1.0 too narrow to 0.4 too wide.", "r²SCAN+U can choose the wrong magnetic order, or give one to a crystal that really has none.", "Where Cu is beyond divalent, the gap and the moments can be false: r²SCAN with a U gave both to LaCuO₃, whose films are paramagnetic metals (Wang et al., arXiv:2504.07369, 2025)."], "structure": {"cell": {"a": 3.877, "c": 23.545}, "sites": [["Tl", "4e", 0, 0, 0.2021], ["Ba", "4e", 0, 0, 0.4197], ["Cu", "2a", 0, 0, 0], ["O", "4c", 0, 0.5, 0], ["O", "4e", 0, 0, 0.1179], ["O", "4e", 0, 0, 0.2885]], "relaxed_in": "r²SCAN+U (U = 3 eV on Cu)", "starting_structure": "a calculated one from the Materials Project"}, "ground_state": {"method": "r²SCAN+U", "program": "dft", "energy_above_hull_meV_per_atom": 1, "magnetic_order": "antiferromagnetic"}, "notes_on_the_results": {"notes": ["The anisotropy is not settled, since the spins' response to spin–orbit coupling could not be solved in second variation. Self-consistent runs, which don't need that response, weren't made."]}, "run_times": {"this_calculation": ["r²SCAN single point with force-theorem magnetic anisotropy, stopped by an error (22 atoms, 60 k-points, spin-polarised): 51 s on 16 vCPUs (AMD EPYC).", "r²SCAN single point, 2 runs (22 atoms, spin-polarised): 15 s (60 k-points) and 18 s (100 k-points) on 16 vCPUs (AMD EPYC).", "pymatgen, Ewald sums of magnetic dipoles: 1 s on 4 vCPUs (Intel Xeon).", "Together these used 22 vCPU-minutes."]}}